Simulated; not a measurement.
{"formula": "Y3CBi", "space_group": "Cmmm", "property": "plasma frequency and Fermi velocity", "method": {"name": "r²SCAN", "program": "The DFT code and BoltzTraP2 26.3.1", "known_error": "In our tests on 28 metals, its plasma frequencies missed the measured ones by 13% in the median and were mostly too high, most of all in the magnets Fe and FeSn, at 1.7 and 2.6 times the measured."}, "notes": ["BoltzTraP2 interpolated the bands from 406 irreducible k-points. The sums over the Fermi surface are at 300 K, without spin–orbit coupling. The plasma frequency is Drude's, unscreened. All electrons are taken to have one mean free path λ, which isn't calculated. Correlations that make electrons heavier are left out."], "structure": {"cell": {"a": 6.846, "b": 14.604, "c": 4.866}, "sites": [["Y", "4e", 0.25, 0.25, 0], ["Y", "4g", 0.2371, 0, 0], ["Y", "4j", 0, 0.1299, 0.5], ["C", "4i", 0, 0.128, 0], ["Bi", "4j", 0, 0.3638, 0.5]], "relaxed_in": "r²SCAN", "starting_structure": "a calculated one from the Open Quantum Materials Database"}, "values": {"plasma_frequency_eV": 2.76, "rms_fermi_velocity_1e5_m_per_s": 3.73, "resistivity_times_mean_free_path_1e-16_ohm_m2": 25.4, "lowest_plasma_frequency_eV": 2.25, "highest_plasma_frequency_eV": 3.1, "resistivity_times_mean_free_path_along_best_axis_1e-16_ohm_m2": 20.4, "resistivity_times_mean_free_path_along_worst_axis_1e-16_ohm_m2": 37.0}, "ground_state": {"method": "r²SCAN", "program": "dft", "energy_above_hull_meV_per_atom": 0, "magnetic_order": "none"}, "notes_on_the_results": {"notes": ["The plasma frequency is 3.10 eV along c, 2.84 along a and 2.25 along b, with a root mean square of 2.76. On their own k-mesh, these sums have 0.51 states per eV and atom at the Fermi level.", "The resistivity times λ is 20.4 × 10⁻¹⁶ Ω m² along c, 23.8 along a and 37.0 along b, with a harmonic mean of 25.4."]}, "run_times": {"this_property": ["r²SCAN single point with band energies, 5 runs (10 atoms, 200 k-points): from 8 s (bands at 69 k-points) to 20 s (bands at 320 k-points) on 16 vCPUs (AMD EPYC), summing to 71 s.", "BoltzTraP2, band interpolation and Boltzmann transport, 3 runs (10 atoms, 6 bands): from 3 s (69 irreducible k-points) to 5 s (406 irreducible k-points) on 4 vCPUs (AMD EPYC), summing to 11 s.", "Together these used 20 vCPU-minutes."]}}